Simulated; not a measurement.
{"formula": "Ni2ZnSi", "space_group": "Fm-3m", "property": "orbital make-up of the electronic states", "method": {"name": "r²SCAN, with Löwdin's projections of the states", "program": "our DFT code", "known_error": "In our tests on 61 crystals, our DFT code and VASP agreed within 0.05 eV on a centre and 1 point on a share nine times in ten, but another choice of orbitals often changes a share by 10 to 60% of itself, and typically moves a centre by 0.1 eV, or by 0.3 for an early metal's d and 0.7 for a metal's p."}, "notes": ["Our DFT code projects the states on free atoms' orbitals, made orthogonal by Löwdin's method, and our own script averages over energy, so counts and shares are approximate.", "A shell's centre is the mean energy of the middle 80% of its filled states, over all its element's atoms, and its marks are the means around their 10% and 90% points. Its count includes its share of the bonds, so a formally empty shell has one too.", "In our tests against measurement (in arXiv:1505.05245 and arXiv:2007.11150), r²SCAN put the d states of Zn and Cd 1.6 to 3.2 eV too high.", "Energies are from the Fermi level, and states are counted down to −12 eV, or −17 for Zn 3d and Si 3p. A shell may have gaps between its marks, so its centre is a mean and needn't be a level. Weight in a distant band can pull a mark far out, and the centre too.", "Densities of states are of both spins, and are converged to about 5%, except beside narrow peaks and in dips. Those at the Fermi level are averaged over about 0.1 eV, so beside a steep edge they take in its tail.", "The rest of the states lies in shells that aren't named, such as most elements' outer s, or in no orbital, as between the atoms. Most metals' empty p shells aren't projected on, so their neighbours' counts and shares take in part of that weight."], "caution": "The crystal's structure or ground state is in some doubt; see the notes after the results.", "values": {"filled_shells": {"Ni 3d": {"electrons_per_atom": 9.0, "centre_eV": -2.38, "lower_mark_eV": -4.4, "upper_mark_eV": -1.0}, "Zn 3d": {"electrons_per_atom": 9.9, "centre_eV": -8.0, "lower_mark_eV": -8.3, "upper_mark_eV": -6.9}, "Si 3p": {"electrons_per_atom": 3.4, "centre_eV": -5.03, "lower_mark_eV": -8.3, "upper_mark_eV": -1.5}}, "states_at_the_fermi_level_per_eV_per_atom": 0.4, "mean_states_per_eV_per_atom_in_ranges_from_the_fermi_level": {"−1.5 to 0 eV": 0.56, "−0.3 to 0 eV": 0.47, "0 to 0.3 eV": 0.36, "0 to 1.5 eV": 0.26}, "shares_at_the_fermi_level_percent": {"Ni 3d": 59, "Si 3p": 22, "Zn 3d": 1, "the rest": 18}, "states_at_the_fermi_level_per_eV_per_atom_of_its_element": {"Ni 3d": 0.47, "Zn 3d": 0.013, "Si 3p": 0.36}}, "structure": {"cell": {"a": 5.625}, "sites": [["Ni", "8c", 0.25, 0.25, 0.25], ["Zn", "4a", 0, 0, 0], ["Si", "4b", 0.5, 0.5, 0.5]], "relaxed_in": "r²SCAN", "starting_structure": "a calculated one from the Alexandria database"}, "ground_state": {"method": "r²SCAN", "program": "our DFT code", "energy_above_hull_meV_per_atom": 59, "magnetic_order": "none"}, "notes_on_the_results": {"notes": ["Within 1.5 eV of the Fermi level the density of states, per eV and atom and averaged over about 0.1 eV, is highest (1.21) at the lower end of that range. Within 1.5 eV of the Fermi level it is lowest (0.16) at the upper end of that range.", "The remaining notes are on the crystal's structure and ground state.", "Another structure of this formula, one from Alexandria in space group P4/mmm, lies 25 meV per atom below the crystal."]}, "run_times": {"this_property": ["Our DFT code, r²SCAN single point with density of states (4 atoms, 11×11×11 k-mesh, 20×20×20 k-mesh for the density of states): 5 s on 4 vCPUs (AMD EPYC)."]}}